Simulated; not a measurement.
{"formula": "SrZn13", "space_group": "Fm-3c", "property": "vacancy", "of": {"defect": "Zn vacancy", "site": ["Zn", "8b", 0, 0, 0], "charge": 0}, "method": {"name": "r²SCAN supercell, relaxed in a fixed cell", "program": "dft", "known_error": "In 25 pure metals the vacancy's energy was 0.3 eV from the measured one on average and up to 1.1 eV off; no alloy or metallic compound was checked, and of magnetic compounds only two oxides, whose O vacancies were 0.3 and 0.9 eV too high."}, "notes": ["It is in a supercell of 56 atoms that repeats every 8.6 Å.", "Its cell was run without spin, so no moment was looked for.", "An element's sites are numbered in the order in which the structure lists them."], "structure": {"cell": {"a": 12.094}, "sites": [["Sr", "8a", 0.25, 0.25, 0.25], ["Zn", "8b", 0, 0, 0], ["Zn", "96i", 0, 0.1198, 0.1791]], "relaxed_in": "r²SCAN", "starting_structure": "a measured one from the Crystallography Open Database"}, "values": {"formation_energy_with_its_atom_put_in_its_element_eV": -0.13, "the_same_with_no_atom_moved_eV": 0.08, "element_as": "hcp Zn (space group P6_3/mmc)", "change_of_net_moment_muB": null}, "ground_state": {"method": "r²SCAN", "program": "dft", "energy_above_hull_meV_per_atom": 2, "magnetic_order": "none"}, "notes_on_the_results": {"notes": ["Of the sites that DFT relaxed, the cheapest is Zn1. Since its energy is below zero, the perfect crystal would give up some Zn to the element. The energy with no atom moved is rough, since it adds the gain by relaxing as found on the relaxation's coarser k-points.", "Relaxing moves the nearest atoms: 12 Zn by 0.08 Å inwards.", "The final run's finer k-points lowered the vacancy's energy by 0.09 eV, which is included. A learned potential (PET-OMat) gave DFT its first guesses, and found no other low minimum by pushing the atoms around this vacancy. Also relaxed: Zn2, 0.82 eV higher (its largest move is Zn's 0.16 Å). That comparison is only on the relaxation's coarser k-points."]}, "run_times": {"this_property": ["The learned potential PET-OMat, relaxations of a supercell with a vacancy (55 atoms, 2 defect positions): 32 s on 16 vCPUs (AMD EPYC).", "r²SCAN relaxation in a fixed cell, 3 runs (25 k-points, 4 steps): from 19 s to 66 s (both of those: 55 atoms) on 16 vCPUs (AMD EPYC), summing to 1.8 min.", "r²SCAN single point, 4 runs: from 13 s (55 atoms, 25 k-points) to 63 s (55 atoms, 200 k-points) on 16 vCPUs (AMD EPYC), summing to 2.5 min.", "r²SCAN single point (28 atoms, 50 k-points): 20 s on 4 vCPUs (AMD EPYC).", "Together these used 78 vCPU-minutes.", "Its runs, timed or not, include those on the perfect crystal, but not any shared ones behind its element's energy."]}}